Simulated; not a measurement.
{"material": "PdCu on c-BN(001)", "family": "contacts to nitride semiconductors", "design": {"semiconductor": "c-BN", "face": "(001)", "contact": "PdCu"}, "name": "PdCu on c-BN(001)", "semiconductor": "c-BN", "semiconductor_face": "(001)", "contact": "PdCu", "contact_structure": "relaxed from COD 9008813", "contact_space_group": "Pm-3m", "spin": "none, so any magnetic order is left out", "terminating_element": null, "segregated_element": null, "method": "Periodic cells of alternating semiconductor and contact, each with two interfaces and its own orientation of the contact, which takes the strain. The learned potential PET-MAD chose each cell's endings and arrangement. Our DFT code then relaxed all but the semiconductor's middle in r²SCAN (PAW, 480 eV). A barrier joins r²SCAN's Fermi level to the bulk's HSE06 band edges through the electrostatic potential in that middle, with spin–orbit coupling in the valence edge. It and the interface energy are means of the cell's two interfaces. The interface energy is against the bulk semiconductor and the strained contact, whose strain energy is the learned potential's, at the chemical potentials given, which are in the middle of any range that is left free, and against the pure element for any added atoms. That with no reservoir has each cell at the potentials that favour it least, of those that the two crystals allow. A relaxation has settled once its forces are under 0.12 eV/Å and the next step promises under 0.03 eV, or once they are under 0.35 eV/Å and two steps have gained under 0.03 eV.", "check_against_measurements": {"summary": "This method failed its comparison with measurements on such contacts. Against published electron barriers of 13 contacts on GaN and AlN, it was 1.16 eV off (root mean square), though studies of n-type and p-type layers differ by more than that among themselves. Within one study, the difference between two contacts was 1.00 eV off, which is worse than the 0.42 eV of predicting none. AlGaN₂, BN, most compounds and interface energies are unchecked. That comparison came before the search was made to favour stoichiometric faces, and a rerun of most of its cases was still worse than predicting none. The calculated gaps of GaN and AlN are 3.15 and 5.61 eV, against a measured 3.43 (Liu et al., MRS Proceedings) and 6.02 (Physical Review B 82, 075208, 2010). So these values are this method's, and aren't known to be a real contact's.", "properties": {}}, "notes": ["every interface is clean and at 0 K; the search lets the outer 3 to 4 Å of each crystal mix, which for a reactive metal can take up most or all of the contact, as that may be only 11 Å thick", "the search is short and can miss the lowest arrangement, and the barriers have no image lowering or band bending", "the k-mesh is shifted to leave out the zone's centre, so states at a band's very edge aren't sampled; a negative barrier means that the Fermi level lies in the band, and its size is rough", "VASP supplied the band edges' small steps from the k-mesh to the true extrema, and the spin–orbit shift", "in choosing the cells, any more or less N than a stoichiometric face has was priced at whichever end of the semiconductor's range of chemical potentials favours it least"], "electron_barrier_eV": 3.5, "hole_barrier_eV": 2.28, "hse06_band_gap_eV": 5.78, "interface_energy_J_per_m2": 4.6, "interface_energy_with_no_reservoir_J_per_m2": 4.74, "values_are": "means over the cells", "cells_without_a_result": 0, "barrier_standard_error_eV": 0.16, "barrier_standard_error_is": "from the 0.27 eV by which such a contact's cells usually scatter", "chemical_potentials_against_the_elements_eV": {"B": -1.32, "N": -1.32, "Pd": -0.13, "Cu": -0.13}, "cells": [{"contact_face": "(100)", "contact_strains_percent": [-4.1, -4.1], "area_angstrom2": 32.6, "formula": "B41Cu14N40Pd16", "electron_barrier_eV": 3.69, "hole_barrier_eV": 2.09, "interface_energy_J_per_m2": 4.53, "rough_electron_barriers_at_the_semiconductors_upper_and_lower_faces_from_the_field_in_its_middle_eV": [3.84, 3.53], "k_mesh": [6, 6, 1], "largest_force_eV_per_angstrom": 0.334, "relaxation_settled": true, "thickest_mixed_layer_angstrom": 0.0, "contact_atoms": 30, "contact_atoms_over_3.6_angstrom_from_the_semiconductors": 17, "structure_from_the_learned_potential": {"lattice_angstrom": [[2.555, 5.11, 0.0], [-5.11, 2.555, 0.0], [-1.029, 2.837, 27.581]], "species": ["Cu", "Cu", "Cu", "Cu", "Pd", "Pd", "Pd", "Pd", "Cu", "Cu", "B", "B", "B", "N", "N", "N", "N", "N", "B", "B", "B", "B", "B", "N", "N", "N", "N", "N", "B", "B", "B", "B", "B", "N", "N", "N", "N", "N", "B", "B", "B", "B", "B", "N", "N", "N", "N", "N", "B", "B", "B", "B", "B", "N", "N", "N", "N", "N", "B", "B", "B", "B", "B", "N", "N", "N", "N", "N", "B", "B", "B", "B", "B", "N", "N", "N", "N", "N", "B", "B", "B", "B", "B", "N", "N", "N", "N", "N", "B", "B", "B", "Pd", "Pd", "Pd", "Pd", "Cu", "Cu", "Cu", "Cu", "Pd", "Pd", "Pd", "Pd", "Cu", "Cu", "Cu", "Cu", "Pd", "Pd", "Pd", "Pd"], "cartesian_positions_angstrom": [[-3.564, 4.127, -10.928], [-1.134, 3.016, -10.93], [-2.38, 6.56, -10.841], [0.017, 5.277, -10.849], [-0.55, 0.981, -9.605], [-2.935, 2.24, -9.178], [-1.831, 4.757, -9.111], [0.815, 3.184, -8.939], [0.183, 5.216, -7.714], [-2.404, 7.525, -7.664], [-2.598, 5.112, -7.175], [-2.725, 2.537, -7.136], [0.136, 2.596, -7.083], [-2.577, 3.822, -6.379], [-0.002, 1.356, -6.336], [-0.0, 3.802, -6.297], [-2.56, 1.385, -6.279], [-2.544, 6.254, -6.268], [-1.276, 1.3, -5.439], [1.287, 3.833, -5.414], [-1.257, 3.833, -5.419], [-3.866, 3.834, -5.406], [-1.278, 6.363, -5.409], [1.282, 5.117, -4.53], [-3.851, 2.556, -4.516], [-1.266, 5.096, -4.508], [-1.281, 2.565, -4.504], [-3.831, 5.101, -4.495], [0.007, 5.106, -3.612], [-2.561, 2.559, -3.61], [-2.551, 5.105, -3.604], [-0.006, 0.005, -3.612], [-0.001, 2.556, -3.601], [0.0, 6.387, -2.71], [-2.555, 3.832, -2.71], [-2.555, 6.387, -2.71], [0.0, 1.278, -2.71], [0.0, 3.832, -2.71], [1.278, 3.832, -1.807], [-1.278, 1.278, -1.807], [-1.278, 3.832, -1.807], [-1.278, 6.387, -1.807], [-3.832, 3.832, -1.807], [1.278, 5.11, -0.903], [-1.278, 2.555, -0.903], [-1.278, 5.11, -0.903], [-3.832, 2.555, -0.903], [-3.832, 5.11, -0.903], [-2.555, 5.11, 0.0], [0.0, 0.0, 0.0], [0.0, 2.555, 0.0], [0.0, 5.11, 0.0], [-2.555, 2.555, 0.0], [-2.555, 6.387, 0.903], [0.0, 1.278, 0.903], [0.0, 3.832, 0.903], [0.0, 6.387, 0.903], [-2.555, 3.832, 0.903], [-1.278, 3.832, 1.807], [-1.278, 6.387, 1.807], [-3.832, 3.832, 1.807], [1.278, 3.832, 1.807], [-1.278, 1.278, 1.807], [-1.278, 5.11, 2.71], [-3.832, 2.555, 2.71], [-3.832, 5.11, 2.71], [1.278, 5.11, 2.71], [-1.278, 2.555, 2.71], [0.002, 2.549, 3.613], [0.001, 5.109, 3.607], [-2.553, 2.558, 3.604], [-2.556, 5.113, 3.61], [0.001, 0.007, 3.615], [-2.557, 3.836, 4.492], [-0.0, 6.385, 4.495], [-0.002, 3.823, 4.501], [-2.552, 6.404, 4.511], [0.006, 1.275, 4.53], [-1.27, 6.429, 5.382], [-1.275, 3.791, 5.392], [1.255, 3.823, 5.428], [-1.247, 1.29, 5.447], [-3.837, 3.839, 5.455], [-1.32, 2.562, 6.266], [-3.73, 5.112, 6.28], [-1.27, 5.109, 6.303], [1.182, 5.092, 6.31], [-3.753, 2.553, 6.324], [-2.489, 2.494, 7.082], [-2.549, 5.242, 7.083], [-0.017, 5.217, 7.082], [-2.563, 7.308, 7.931], [0.959, 2.472, 8.507], [-1.594, 3.778, 8.702], [-0.142, 6.314, 8.789], [-2.264, 5.807, 10.167], [-3.63, 3.127, 10.192], [0.591, 4.359, 10.177], [-0.742, 1.734, 10.249], [-1.514, 3.774, 11.645], [-0.239, 6.297, 11.758], [1.062, 2.484, 11.873], [2.32, 5.018, 11.99], [-2.088, 5.567, 13.459], [0.28, 4.364, 13.448], [-3.302, 3.125, 13.423], [-0.928, 1.956, 13.411], [-1.525, 3.74, 15.192], [1.045, 2.447, 15.063], [-0.212, 6.314, 15.061], [2.319, 5.057, 14.908]]}, "structure_relaxed_in_r2scan": {"lattice_angstrom": [[2.555, 5.11, 0.0], [-5.11, 2.555, 0.0], [-1.052, 2.839, 27.446]], "species": ["Cu", "Cu", "Cu", "Cu", "Pd", "Pd", "Pd", "Pd", "Cu", "Cu", "B", "B", "B", "N", "N", "N", "N", "N", "B", "B", "B", "B", "B", "N", "N", "N", "N", "N", "B", "B", "B", "B", "B", "N", "N", "N", "N", "N", "B", "B", "B", "B", "B", "N", "N", "N", "N", "N", "B", "B", "B", "B", "B", "N", "N", "N", "N", "N", "B", "B", "B", "B", "B", "N", "N", "N", "N", "N", "B", "B", "B", "B", "B", "N", "N", "N", "N", "N", "B", "B", "B", "B", "B", "N", "N", "N", "N", "N", "B", "B", "B", "Pd", "Pd", "Pd", "Pd", "Cu", "Cu", "Cu", "Cu", "Pd", "Pd", "Pd", "Pd", "Cu", "Cu", "Cu", "Cu", "Pd", "Pd", "Pd", "Pd"], "cartesian_positions_angstrom": [[-3.57, 4.119, -10.921], [-1.103, 2.995, -10.915], [-2.366, 6.585, -10.85], [0.066, 5.255, -10.827], [-0.526, 0.975, -9.594], [-2.9, 2.235, -9.156], [-1.818, 4.783, -9.129], [0.839, 3.171, -8.913], [0.172, 5.21, -7.698], [-2.398, 7.479, -7.687], [-2.615, 5.119, -7.2], [-2.716, 2.532, -7.145], [0.149, 2.591, -7.088], [-2.561, 3.826, -6.388], [-0.008, 1.344, -6.349], [-0.004, 3.788, -6.294], [-2.555, 1.386, -6.278], [-2.543, 6.244, -6.266], [-1.274, 1.31, -5.434], [1.289, 3.836, -5.415], [-1.259, 3.83, -5.42], [-3.865, 3.828, -5.418], [-1.276, 6.359, -5.415], [1.276, 5.122, -4.532], [-3.852, 2.552, -4.521], [-1.265, 5.094, -4.517], [-1.273, 2.57, -4.501], [-3.831, 5.1, -4.5], [-0.002, 5.108, -3.618], [-2.558, 2.559, -3.618], [-2.546, 5.104, -3.612], [-0.009, 0.005, -3.62], [0.002, 2.554, -3.602], [0.0, 6.387, -2.71], [-2.555, 3.832, -2.71], [-2.555, 6.387, -2.71], [0.0, 1.278, -2.71], [0.0, 3.832, -2.71], [1.278, 3.832, -1.807], [-1.278, 1.278, -1.807], [-1.278, 3.832, -1.807], [-1.278, 6.387, -1.807], [-3.832, 3.832, -1.807], [1.278, 5.11, -0.903], [-1.278, 2.555, -0.903], [-1.278, 5.11, -0.903], [-3.832, 2.555, -0.903], [-3.832, 5.11, -0.903], [-2.555, 5.11, 0.0], [0.0, 0.0, 0.0], [0.0, 2.555, 0.0], [0.0, 5.11, 0.0], [-2.555, 2.555, 0.0], [-2.555, 6.387, 0.903], [0.0, 1.278, 0.903], [0.0, 3.832, 0.903], [0.0, 6.387, 0.903], [-2.555, 3.832, 0.903], [-1.278, 3.832, 1.807], [-1.278, 6.387, 1.807], [-3.832, 3.832, 1.807], [1.278, 3.832, 1.807], [-1.278, 1.278, 1.807], [-1.278, 5.11, 2.71], [-3.832, 2.555, 2.71], [-3.832, 5.11, 2.71], [1.278, 5.11, 2.71], [-1.278, 2.555, 2.71], [0.001, 2.551, 3.626], [-0.0, 5.105, 3.615], [-2.554, 2.562, 3.605], [-2.557, 5.103, 3.614], [-0.0, 0.006, 3.62], [-2.56, 3.83, 4.503], [0.007, 6.389, 4.501], [-0.003, 3.826, 4.516], [-2.56, 6.399, 4.511], [0.008, 1.272, 4.538], [-1.274, 6.417, 5.383], [-1.283, 3.795, 5.396], [1.26, 3.817, 5.44], [-1.246, 1.296, 5.459], [-3.838, 3.838, 5.455], [-1.326, 2.57, 6.286], [-3.732, 5.106, 6.289], [-1.269, 5.108, 6.304], [1.185, 5.087, 6.323], [-3.766, 2.554, 6.335], [-2.513, 2.498, 7.092], [-2.547, 5.226, 7.096], [-0.016, 5.196, 7.099], [-2.572, 7.36, 7.942], [0.93, 2.468, 8.448], [-1.597, 3.765, 8.623], [-0.154, 6.299, 8.793], [-2.284, 5.754, 10.138], [-3.599, 3.161, 10.166], [0.569, 4.322, 10.156], [-0.739, 1.76, 10.216], [-1.514, 3.764, 11.609], [-0.241, 6.296, 11.675], [1.057, 2.477, 11.854], [2.317, 5.017, 11.883], [-2.096, 5.598, 13.379], [0.308, 4.378, 13.372], [-3.334, 3.1, 13.345], [-0.926, 1.92, 13.341], [-1.53, 3.743, 15.068], [1.052, 2.446, 14.971], [-0.218, 6.307, 14.949], [2.318, 5.058, 14.852]]}}, {"contact_face": "(110)", "contact_strains_percent": [5.0, -1.0], "area_angstrom2": 39.2, "formula": "B57Cu21N57Pd21", "electron_barrier_eV": 3.34, "hole_barrier_eV": 2.44, "interface_energy_J_per_m2": 4.7, "rough_electron_barriers_at_the_semiconductors_upper_and_lower_faces_from_the_field_in_its_middle_eV": [3.02, 3.66], "k_mesh": [6, 4, 1], "largest_force_eV_per_angstrom": 0.294, "relaxation_settled": true, "thickest_mixed_layer_angstrom": 0.0, "contact_atoms": 42, "contact_atoms_over_3.6_angstrom_from_the_semiconductors": 30, "structure_from_the_learned_potential": {"lattice_angstrom": [[5.11, 0.0, 0.0], [0.0, 7.665, 0.0], [-1.29, -0.214, 32.205]], "species": ["Pd", "Cu", "Pd", "Pd", "Cu", "Cu", "Cu", "Pd", "Cu", "Pd", "Pd", "Cu", "B", "B", "B", "N", "N", "N", "N", "N", "N", "B", "B", "B", "B", "B", "B", "N", "N", "N", "N", "N", "N", "B", "B", "B", "B", "B", "B", "N", "N", "N", "N", "N", "N", "B", "B", "B", "B", "B", "B", "N", "N", "N", "N", "N", "N", "B", "B", "B", "B", "B", "B", "N", "N", "N", "N", "N", "N", "B", "B", "B", "B", "B", "B", "N", "N", "N", "N", "N", "N", "B", "B", "B", "B", "B", "B", "N", "N", "N", "N", "N", "N", "B", "B", "B", "B", "B", "B", "N", "N", "N", "N", "N", "N", "B", "B", "B", "B", "B", "B", "N", "N", "N", "N", "N", "N", "B", "B", "B", "B", "B", "B", "N", "N", "N", "Pd", "Pd", "Pd", "Cu", "Cu", "Cu", "Cu", "Cu", "Cu", "Pd", "Pd", "Pd", "Pd", "Pd", "Pd", "Cu", "Cu", "Cu", "Pd", "Pd", "Pd", "Cu", "Cu", "Cu", "Pd", "Pd", "Pd", "Cu", "Cu", "Cu"], "cartesian_positions_angstrom": [[0.92, 5.226, -12.614], [1.496, 0.191, -12.369], [4.113, 0.17, -12.294], [2.674, 2.474, -12.336], [3.544, 4.934, -12.354], [0.07, 2.596, -12.054], [1.652, 3.932, -10.682], [2.542, 6.423, -10.575], [5.104, 6.338, -10.547], [1.281, 1.325, -9.918], [4.191, 3.894, -9.751], [3.832, 1.257, -9.637], [1.307, 6.39, -8.891], [3.792, 6.401, -8.876], [1.083, 3.858, -8.828], [3.845, 2.548, -8.15], [1.262, 2.641, -8.115], [1.269, 7.6, -8.104], [3.84, 7.62, -8.084], [1.266, 5.126, -8.067], [3.85, 5.185, -8.063], [2.566, 2.562, -7.3], [5.086, 2.532, -7.265], [2.55, 0.017, -7.237], [0.007, 0.015, -7.227], [2.576, 5.102, -7.184], [5.088, 5.124, -7.149], [2.555, 1.288, -6.341], [0.004, 1.282, -6.325], [2.562, 3.831, -6.318], [5.099, 3.828, -6.304], [2.555, 6.389, -6.298], [0.008, 6.397, -6.282], [1.282, 1.287, -5.427], [3.831, 1.286, -5.43], [3.829, 3.83, -5.408], [1.28, 3.828, -5.416], [3.833, 6.399, -5.398], [1.285, 6.393, -5.396], [3.83, 0.016, -4.513], [1.285, 0.011, -4.513], [1.286, 2.558, -4.518], [3.826, 2.556, -4.515], [3.828, 5.112, -4.507], [1.279, 5.106, -4.508], [2.558, 0.005, -3.606], [2.557, 2.551, -3.606], [2.556, 5.11, -3.607], [5.113, 0.008, -3.613], [5.111, 2.551, -3.617], [5.109, 5.107, -3.61], [2.555, 1.278, -2.71], [2.555, 3.832, -2.71], [2.555, 6.387, -2.71], [5.11, 1.278, -2.71], [5.11, 3.832, -2.71], [5.11, 6.387, -2.71], [3.832, 6.387, -1.807], [3.832, 1.278, -1.807], [3.832, 3.832, -1.807], [1.278, 6.387, -1.807], [1.278, 1.278, -1.807], [1.278, 3.832, -1.807], [3.832, 7.665, -0.903], [3.832, 2.555, -0.903], [3.832, 5.11, -0.903], [1.278, 7.665, -0.903], [1.278, 2.555, -0.903], [1.278, 5.11, -0.903], [0.0, 5.11, 0.0], [0.0, 0.0, 0.0], [0.0, 2.555, 0.0], [2.555, 5.11, 0.0], [2.555, 0.0, 0.0], [2.555, 2.555, 0.0], [0.0, 6.387, 0.903], [0.0, 1.278, 0.903], [0.0, 3.832, 0.903], [2.555, 6.387, 0.903], [2.555, 1.278, 0.903], [2.555, 3.832, 0.903], [1.278, 3.832, 1.807], [1.278, 6.387, 1.807], [1.278, 1.278, 1.807], [3.832, 3.832, 1.807], [3.832, 6.387, 1.807], [3.832, 1.278, 1.807], [1.278, 5.11, 2.71], [1.278, 7.665, 2.71], [1.278, 2.555, 2.71], [3.832, 5.11, 2.71], [3.832, 7.665, 2.71], [3.832, 2.555, 2.71], [2.554, 2.553, 3.606], [2.553, 5.112, 3.604], [2.552, -0.004, 3.601], [0.002, 2.558, 3.613], [0.003, 5.107, 3.605], [0.004, 0.002, 3.605], [2.548, 6.392, 4.5], [2.557, 3.828, 4.509], [0.001, 1.276, 4.513], [0.003, 3.838, 4.519], [2.552, 1.274, 4.512], [5.109, 6.383, 4.513], [3.815, 6.382, 5.389], [3.839, 1.267, 5.393], [3.829, 3.836, 5.398], [1.288, 6.38, 5.399], [1.271, 1.279, 5.406], [1.288, 3.827, 5.41], [3.837, 2.548, 6.285], [3.827, 7.64, 6.309], [3.804, 5.127, 6.308], [1.272, 0.018, 6.311], [1.294, 5.091, 6.314], [1.284, 2.548, 6.351], [2.55, 0.093, 7.176], [2.55, 5.113, 7.192], [5.105, 7.544, 7.181], [2.588, 2.444, 7.184], [5.091, 2.661, 7.19], [5.102, 5.11, 7.23], [5.008, 3.847, 8.034], [2.711, 1.26, 8.059], [0.1, 6.373, 8.038], [2.033, 6.399, 8.875], [4.692, 1.275, 8.9], [3.055, 3.856, 8.9], [4.382, 6.412, 9.702], [0.653, 3.647, 9.722], [2.018, 1.369, 9.784], [2.291, 5.055, 11.278], [3.885, 2.495, 11.37], [0.68, 7.625, 11.39], [3.222, 7.536, 11.58], [4.835, 4.998, 11.696], [1.328, 2.58, 11.793], [3.037, 3.803, 13.562], [4.85, 1.175, 13.544], [1.456, 6.297, 13.548], [0.461, 3.839, 13.837], [2.316, 1.15, 13.615], [4.015, 6.296, 13.726], [1.445, 2.415, 15.658], [3.076, 7.588, 15.68], [4.736, 5.066, 15.864], [3.994, 2.489, 15.58], [0.526, 7.564, 15.692], [2.187, 5.018, 15.732], [4.696, 1.265, 17.755], [1.302, 6.276, 17.846], [3.179, 3.621, 17.759], [2.138, 1.112, 17.722], [3.809, 6.464, 17.802], [0.671, 3.635, 17.749]]}, "structure_relaxed_in_r2scan": {"lattice_angstrom": [[5.11, 0.0, 0.0], [0.0, 7.665, 0.0], [-1.331, -0.243, 32.229]], "species": ["Pd", "Cu", "Pd", "Pd", "Cu", "Cu", "Cu", "Pd", "Cu", "Pd", "Pd", "Cu", "B", "B", "B", "N", "N", "N", "N", "N", "N", "B", "B", "B", "B", "B", "B", "N", "N", "N", "N", "N", "N", "B", "B", "B", "B", "B", "B", "N", "N", "N", "N", "N", "N", "B", "B", "B", "B", "B", "B", "N", "N", "N", "N", "N", "N", "B", "B", "B", "B", "B", "B", "N", "N", "N", "N", "N", "N", "B", "B", "B", "B", "B", "B", "N", "N", "N", "N", "N", "N", "B", "B", "B", "B", "B", "B", "N", "N", "N", "N", "N", "N", "B", "B", "B", "B", "B", "B", "N", "N", "N", "N", "N", "N", "B", "B", "B", "B", "B", "B", "N", "N", "N", "N", "N", "N", "B", "B", "B", "B", "B", "B", "N", "N", "N", "Pd", "Pd", "Pd", "Cu", "Cu", "Cu", "Cu", "Cu", "Cu", "Pd", "Pd", "Pd", "Pd", "Pd", "Pd", "Cu", "Cu", "Cu", "Pd", "Pd", "Pd", "Cu", "Cu", "Cu", "Pd", "Pd", "Pd", "Cu", "Cu", "Cu"], "cartesian_positions_angstrom": [[0.95, 5.266, -12.662], [1.538, 0.235, -12.371], [4.14, 0.178, -12.316], [2.73, 2.513, -12.304], [3.552, 4.978, -12.4], [0.126, 2.572, -12.174], [1.554, 3.948, -10.721], [2.547, 6.431, -10.584], [5.109, 6.316, -10.577], [1.304, 1.353, -9.845], [4.068, 3.844, -9.731], [3.844, 1.22, -9.636], [1.259, 6.387, -8.92], [3.845, 6.384, -8.894], [1.128, 3.833, -8.85], [3.836, 2.518, -8.149], [1.267, 2.631, -8.109], [1.277, 7.598, -8.121], [3.843, 7.599, -8.089], [1.266, 5.11, -8.087], [3.843, 5.162, -8.08], [2.568, 2.561, -7.282], [5.084, 2.533, -7.262], [2.556, 0.008, -7.242], [0.008, 0.014, -7.236], [2.57, 5.099, -7.192], [5.09, 5.112, -7.164], [2.555, 1.284, -6.347], [0.0, 1.277, -6.332], [2.561, 3.832, -6.317], [5.099, 3.828, -6.312], [2.553, 6.384, -6.299], [0.006, 6.39, -6.293], [1.279, 1.282, -5.436], [3.83, 1.28, -5.437], [3.83, 3.826, -5.413], [1.276, 3.822, -5.419], [3.835, 6.39, -5.406], [1.279, 6.386, -5.403], [3.832, 0.007, -4.516], [1.279, 0.003, -4.516], [1.276, 2.551, -4.515], [3.831, 2.55, -4.515], [3.832, 5.108, -4.509], [1.279, 5.104, -4.509], [2.554, 0.003, -3.617], [2.554, 2.553, -3.618], [2.557, 5.108, -3.613], [5.111, 0.003, -3.617], [5.108, 2.553, -3.618], [5.11, 5.108, -3.614], [2.555, 1.278, -2.71], [2.555, 3.832, -2.71], [2.555, 6.387, -2.71], [5.11, 1.278, -2.71], [5.11, 3.832, -2.71], [5.11, 6.387, -2.71], [3.832, 6.387, -1.807], [3.832, 1.278, -1.807], [3.832, 3.832, -1.807], [1.278, 6.387, -1.807], [1.278, 1.278, -1.807], [1.278, 3.832, -1.807], [3.832, 7.665, -0.903], [3.832, 2.555, -0.903], [3.832, 5.11, -0.903], [1.278, 7.665, -0.903], [1.278, 2.555, -0.903], [1.278, 5.11, -0.903], [0.0, 5.11, 0.0], [0.0, 0.0, 0.0], [0.0, 2.555, 0.0], [2.555, 5.11, 0.0], [2.555, 0.0, 0.0], [2.555, 2.555, 0.0], [0.0, 6.387, 0.903], [0.0, 1.278, 0.903], [0.0, 3.832, 0.903], [2.555, 6.387, 0.903], [2.555, 1.278, 0.903], [2.555, 3.832, 0.903], [1.278, 3.832, 1.807], [1.278, 6.387, 1.807], [1.278, 1.278, 1.807], [3.832, 3.832, 1.807], [3.832, 6.387, 1.807], [3.832, 1.278, 1.807], [1.278, 5.11, 2.71], [1.278, 7.665, 2.71], [1.278, 2.555, 2.71], [3.832, 5.11, 2.71], [3.832, 7.665, 2.71], [3.832, 2.555, 2.71], [2.556, 2.555, 3.614], [2.552, 5.104, 3.605], [2.552, 0.006, 3.605], [-0.001, 2.558, 3.608], [0.004, 5.11, 3.612], [0.003, -0.001, 3.611], [2.549, 6.389, 4.506], [2.55, 3.832, 4.513], [0.001, 1.282, 4.517], [0.003, 3.834, 4.524], [2.555, 1.276, 4.518], [5.114, 6.384, 4.519], [3.826, 6.384, 5.408], [3.834, 1.272, 5.404], [3.82, 3.84, 5.405], [1.281, 6.383, 5.422], [1.277, 1.281, 5.418], [1.29, 3.834, 5.42], [3.832, 2.551, 6.284], [3.83, 7.646, 6.312], [3.807, 5.128, 6.314], [1.27, 0.025, 6.322], [1.294, 5.089, 6.319], [1.289, 2.556, 6.354], [2.557, 0.077, 7.2], [2.549, 5.12, 7.223], [5.102, 7.569, 7.205], [2.596, 2.466, 7.212], [5.082, 2.656, 7.202], [5.106, 5.108, 7.237], [4.994, 3.842, 8.05], [2.718, 1.265, 8.071], [0.098, 6.378, 8.038], [2.034, 6.401, 8.912], [4.692, 1.275, 8.952], [3.049, 3.867, 8.916], [4.39, 6.403, 9.707], [0.66, 3.672, 9.726], [2.009, 1.367, 9.786], [2.282, 5.041, 11.31], [3.874, 2.492, 11.409], [0.649, 7.628, 11.415], [3.191, 7.537, 11.565], [4.829, 4.992, 11.692], [1.32, 2.576, 11.798], [3.049, 3.801, 13.581], [4.83, 1.177, 13.55], [1.451, 6.304, 13.547], [0.478, 3.832, 13.833], [2.299, 1.153, 13.605], [4.005, 6.306, 13.702], [1.451, 2.406, 15.667], [3.066, 7.589, 15.675], [4.719, 5.074, 15.852], [3.999, 2.486, 15.598], [0.519, 7.56, 15.676], [2.17, 5.013, 15.733], [4.747, 1.254, 17.739], [1.31, 6.308, 17.827], [3.174, 3.628, 17.754], [2.192, 1.151, 17.747], [3.815, 6.482, 17.8], [0.669, 3.641, 17.753]]}}, {"contact_face": "(210)", "contact_strains_percent": [5.0, -6.1], "area_angstrom2": 39.2, "formula": "B52Cu19N52Pd18", "electron_barrier_eV": 3.48, "hole_barrier_eV": 2.3, "interface_energy_J_per_m2": 4.56, "rough_electron_barriers_at_the_semiconductors_upper_and_lower_faces_from_the_field_in_its_middle_eV": [3.3, 3.66], "k_mesh": [6, 4, 1], "largest_force_eV_per_angstrom": 0.31, "relaxation_settled": true, "thickest_mixed_layer_angstrom": 0.0, "contact_atoms": 37, "contact_atoms_over_3.6_angstrom_from_the_semiconductors": 22, "structure_from_the_learned_potential": {"lattice_angstrom": [[2.555, 5.11, 0.0], [-5.11, 5.11, 0.0], [1.656, -0.873, 28.838]], "species": ["Cu", "Cu", "Pd", "Pd", "Cu", "Cu", "Pd", "Pd", "Cu", "Cu", "Cu", "B", "B", "B", "N", "N", "N", "N", "N", "N", "B", "B", "B", "B", "B", "B", "N", "N", "N", "N", "N", "N", "B", "B", "B", "B", "B", "B", "N", "N", "N", "N", "N", "N", "B", "B", "B", "B", "B", "B", "N", "N", "N", "N", "N", "N", "B", "B", "B", "B", "B", "B", "N", "N", "N", "N", "N", "N", "B", "B", "B", "B", "B", "B", "N", "N", "N", "N", "N", "N", "B", "B", "B", "B", "B", "B", "N", "N", "N", "N", "N", "N", "B", "B", "B", "B", "B", "B", "N", "N", "N", "N", "N", "N", "B", "B", "B", "B", "B", "B", "N", "N", "N", "N", "Pd", "B", "Pd", "Cu", "Cu", "Pd", "Pd", "Cu", "Cu", "Pd", "Pd", "Cu", "Cu", "Pd", "Pd", "Cu", "Cu", "Pd", "Pd", "Cu", "Cu", "Pd", "Pd", "Cu", "Cu", "Pd", "Pd"], "cartesian_positions_angstrom": [[-1.791, 3.338, -11.102], [-0.622, 5.841, -11.113], [-0.73, 1.304, -9.991], [0.565, 3.921, -9.926], [-3.374, 6.866, -9.625], [-2.059, 9.604, -9.059], [-0.457, 7.458, -9.069], [-1.981, 4.905, -9.033], [-0.1, 2.576, -7.79], [0.276, 5.187, -7.75], [-2.523, 7.698, -7.662], [-0.082, 7.657, -7.092], [-2.481, 5.09, -7.091], [2.452, 5.076, -7.062], [-0.015, 1.212, -6.339], [-2.565, 3.825, -6.328], [0.015, 3.838, -6.314], [-2.561, 6.286, -6.3], [0.006, 6.476, -6.274], [-2.559, 9.001, -6.25], [1.24, 3.821, -5.435], [-3.842, 6.37, -5.435], [-1.208, 3.838, -5.438], [-1.277, 1.289, -5.413], [-1.277, 6.37, -5.415], [-1.304, 8.942, -5.375], [-3.836, 7.646, -4.52], [-1.259, 2.563, -4.511], [-1.292, 7.656, -4.505], [1.265, 5.118, -4.502], [-1.27, 5.104, -4.503], [-3.832, 5.102, -4.494], [-0.009, 0.001, -3.608], [0.005, 2.552, -3.607], [0.007, 5.113, -3.606], [-2.549, 2.557, -3.61], [-2.553, 5.109, -3.605], [-2.565, 7.663, -3.608], [0.0, 1.278, -2.71], [0.0, 3.832, -2.71], [0.0, 6.387, -2.71], [-2.555, 3.832, -2.71], [-2.555, 6.387, -2.71], [-2.555, 8.942, -2.71], [-1.278, 8.942, -1.807], [-3.832, 6.387, -1.807], [1.278, 3.832, -1.807], [-1.278, 1.278, -1.807], [-1.278, 3.832, -1.807], [-1.278, 6.387, -1.807], [-3.832, 5.11, -0.903], [-3.832, 7.665, -0.903], [1.278, 5.11, -0.903], [-1.278, 2.555, -0.903], [-1.278, 5.11, -0.903], [-1.278, 7.665, -0.903], [-2.555, 2.555, 0.0], [-2.555, 5.11, 0.0], [-2.555, 7.665, 0.0], [0.0, 0.0, 0.0], [0.0, 2.555, 0.0], [0.0, 5.11, 0.0], [-2.555, 3.832, 0.903], [-2.555, 6.387, 0.903], [-2.555, 8.942, 0.903], [0.0, 1.278, 0.903], [0.0, 3.832, 0.903], [0.0, 6.387, 0.903], [-1.278, 1.278, 1.807], [-1.278, 3.832, 1.807], [-1.278, 6.387, 1.807], [-3.832, 3.832, 1.807], [-3.832, 6.387, 1.807], [1.278, 3.832, 1.807], [-1.278, 2.555, 2.71], [-1.278, 5.11, 2.71], [-1.278, 7.665, 2.71], [-3.832, 5.11, 2.71], [-3.832, 7.665, 2.71], [1.278, 5.11, 2.71], [-0.003, -0.008, 3.61], [-0.0, 2.551, 3.607], [0.004, 5.114, 3.608], [-2.555, 2.555, 3.608], [-2.553, 5.108, 3.608], [-2.553, 7.659, 3.614], [-0.004, 3.829, 4.501], [-0.009, 1.271, 4.507], [-0.004, 6.396, 4.516], [-2.556, 8.933, 4.517], [-2.55, 3.835, 4.516], [-2.558, 6.376, 4.525], [1.265, 3.806, 5.387], [-1.278, 1.295, 5.392], [-3.848, 6.365, 5.41], [-1.266, 3.839, 5.411], [-3.828, 3.828, 5.42], [-1.275, 6.398, 5.426], [1.27, 5.114, 6.274], [-1.272, 7.685, 6.315], [-3.855, 7.62, 6.315], [-1.269, 5.086, 6.316], [-1.256, 2.572, 6.333], [-3.854, 5.118, 6.34], [0.013, 5.213, 7.134], [-2.593, 10.085, 7.154], [0.0, 2.527, 7.185], [-2.552, 7.657, 7.223], [-2.534, 2.617, 7.283], [-2.567, 5.095, 7.293], [-2.715, 8.93, 8.038], [0.029, 6.383, 8.059], [-2.447, 6.403, 8.092], [-2.551, 3.862, 8.161], [0.464, 3.787, 8.82], [-1.202, 6.27, 8.88], [-0.556, 1.207, 8.914], [-1.496, 9.124, 9.49], [-3.334, 6.657, 9.776], [-1.692, 4.549, 10.229], [-0.456, 7.066, 10.69], [0.864, 4.991, 11.157], [-0.332, 2.567, 11.159], [-2.841, 8.102, 11.727], [-4.283, 5.483, 11.693], [-1.77, 5.954, 12.565], [-2.883, 3.611, 12.635], [-0.34, 4.015, 13.264], [0.903, 6.571, 13.195], [-4.114, 7.012, 13.682], [-2.829, 9.617, 13.749], [-2.894, 5.056, 14.746], [-1.63, 7.58, 14.626], [-1.64, 2.932, 15.266], [-0.293, 5.576, 15.33], [-0.237, 0.909, 15.765], [1.012, 3.444, 15.705], [-1.687, 9.098, 16.761], [-2.875, 6.625, 16.824], [-0.285, 7.113, 17.416], [-1.623, 4.463, 17.268]]}, "structure_relaxed_in_r2scan": {"lattice_angstrom": [[2.555, 5.11, 0.0], [-5.11, 5.11, 0.0], [1.761, -1.038, 28.871]], "species": ["Cu", "Cu", "Pd", "Pd", "Cu", "Cu", "Pd", "Pd", "Cu", "Cu", "Cu", "B", "B", "B", "N", "N", "N", "N", "N", "N", "B", "B", "B", "B", "B", "B", "N", "N", "N", "N", "N", "N", "B", "B", "B", "B", "B", "B", "N", "N", "N", "N", "N", "N", "B", "B", "B", "B", "B", "B", "N", "N", "N", "N", "N", "N", "B", "B", "B", "B", "B", "B", "N", "N", "N", "N", "N", "N", "B", "B", "B", "B", "B", "B", "N", "N", "N", "N", "N", "N", "B", "B", "B", "B", "B", "B", "N", "N", "N", "N", "N", "N", "B", "B", "B", "B", "B", "B", "N", "N", "N", "N", "N", "N", "B", "B", "B", "B", "B", "B", "N", "N", "N", "N", "Pd", "B", "Pd", "Cu", "Cu", "Pd", "Pd", "Cu", "Cu", "Pd", "Pd", "Cu", "Cu", "Pd", "Pd", "Cu", "Cu", "Pd", "Pd", "Cu", "Cu", "Pd", "Pd", "Cu", "Cu", "Pd", "Pd"], "cartesian_positions_angstrom": [[-1.906, 3.453, -11.134], [-0.749, 5.919, -11.151], [-0.775, 1.337, -10.233], [0.454, 3.996, -9.991], [-3.517, 6.928, -9.6], [-2.154, 9.671, -9.049], [-0.401, 7.45, -9.052], [-2.094, 4.995, -9.064], [-0.192, 2.602, -7.844], [0.152, 5.197, -7.748], [-2.52, 7.702, -7.677], [-0.039, 7.668, -7.103], [-2.495, 5.1, -7.117], [2.482, 5.076, -7.075], [-0.025, 1.214, -6.361], [-2.556, 3.836, -6.328], [-0.001, 3.847, -6.324], [-2.556, 6.289, -6.305], [-0.005, 6.491, -6.279], [-2.564, 9.01, -6.268], [1.235, 3.816, -5.454], [-3.843, 6.373, -5.451], [-1.222, 3.835, -5.432], [-1.283, 1.283, -5.42], [-1.283, 6.383, -5.415], [-1.305, 8.956, -5.391], [-3.836, 7.648, -4.535], [-1.265, 2.556, -4.518], [-1.291, 7.673, -4.517], [1.266, 5.112, -4.515], [-1.271, 5.109, -4.516], [-3.833, 5.108, -4.495], [-0.012, 0.001, -3.608], [0.003, 2.55, -3.619], [-0.0, 5.113, -3.612], [-2.552, 2.556, -3.615], [-2.548, 5.111, -3.607], [-2.568, 7.663, -3.617], [0.0, 1.278, -2.71], [0.0, 3.832, -2.71], [0.0, 6.387, -2.71], [-2.555, 3.832, -2.71], [-2.555, 6.387, -2.71], [-2.555, 8.942, -2.71], [-1.278, 8.942, -1.807], [-3.832, 6.387, -1.807], [1.278, 3.832, -1.807], [-1.278, 1.278, -1.807], [-1.278, 3.832, -1.807], [-1.278, 6.387, -1.807], [-3.832, 5.11, -0.903], [-3.832, 7.665, -0.903], [1.278, 5.11, -0.903], [-1.278, 2.555, -0.903], [-1.278, 5.11, -0.903], [-1.278, 7.665, -0.903], [-2.555, 2.555, 0.0], [-2.555, 5.11, 0.0], [-2.555, 7.665, 0.0], [0.0, 0.0, 0.0], [0.0, 2.555, 0.0], [0.0, 5.11, 0.0], [-2.555, 3.832, 0.903], [-2.555, 6.387, 0.903], [-2.555, 8.942, 0.903], [0.0, 1.278, 0.903], [0.0, 3.832, 0.903], [0.0, 6.387, 0.903], [-1.278, 1.278, 1.807], [-1.278, 3.832, 1.807], [-1.278, 6.387, 1.807], [-3.832, 3.832, 1.807], [-3.832, 6.387, 1.807], [1.278, 3.832, 1.807], [-1.278, 2.555, 2.71], [-1.278, 5.11, 2.71], [-1.278, 7.665, 2.71], [-3.832, 5.11, 2.71], [-3.832, 7.665, 2.71], [1.278, 5.11, 2.71], [-0.002, -0.003, 3.607], [0.001, 2.558, 3.602], [0.002, 5.114, 3.609], [-2.555, 2.559, 3.606], [-2.552, 5.114, 3.616], [-2.555, 7.665, 3.61], [0.006, 3.833, 4.507], [0.004, 1.28, 4.506], [-0.002, 6.402, 4.516], [-2.544, 8.938, 4.519], [-2.545, 3.835, 4.515], [-2.549, 6.39, 4.52], [1.276, 3.813, 5.392], [-1.271, 1.291, 5.396], [-3.832, 6.377, 5.419], [-1.264, 3.838, 5.42], [-3.816, 3.83, 5.426], [-1.274, 6.403, 5.431], [1.271, 5.12, 6.266], [-1.259, 7.688, 6.323], [-3.843, 7.632, 6.318], [-1.263, 5.098, 6.32], [-1.247, 2.569, 6.342], [-3.836, 5.117, 6.341], [0.032, 5.187, 7.153], [-2.594, 10.102, 7.148], [0.012, 2.55, 7.21], [-2.548, 7.648, 7.224], [-2.52, 2.619, 7.292], [-2.555, 5.091, 7.291], [-2.709, 8.934, 8.021], [0.025, 6.387, 8.058], [-2.449, 6.396, 8.095], [-2.556, 3.869, 8.172], [0.51, 3.788, 8.845], [-1.199, 6.26, 8.873], [-0.554, 1.223, 8.956], [-1.535, 9.106, 9.486], [-3.321, 6.601, 9.783], [-1.692, 4.481, 10.139], [-0.448, 7.027, 10.656], [0.783, 4.929, 11.227], [-0.366, 2.571, 11.226], [-2.87, 8.064, 11.729], [-4.37, 5.463, 11.66], [-1.808, 5.867, 12.443], [-2.902, 3.606, 12.53], [-0.414, 3.991, 13.348], [0.85, 6.548, 13.21], [-4.17, 6.955, 13.672], [-2.868, 9.593, 13.746], [-2.879, 4.986, 14.685], [-1.648, 7.51, 14.462], [-1.703, 2.837, 15.338], [-0.298, 5.592, 15.409], [-0.226, 0.836, 15.787], [0.975, 3.4, 15.686], [-1.672, 8.946, 16.622], [-2.814, 6.6, 16.715], [-0.276, 7.072, 17.573], [-1.636, 4.427, 17.279]]}}], "notes_on_the_results": {"notes": ["the search could add or remove atoms at the chemical potentials given, as if from a reservoir, and the interface energy includes what that gained; had the two crystals been their only source, with pure elements left over, the same cells would give 4.74 J/m², or less if those elements reacted in turn"]}, "run_times": ["structure search with the learned potential PET-MAD, 3 runs (111 to 156 atoms): 519 to 759 s each on 16 vCPUs (Intel Xeon).", "r²SCAN relaxation in our DFT code, 3 runs (111 to 156 atoms): 98 to 587 s each on 16 vCPUs (Intel Xeon).", "r²SCAN single point in our DFT code (111 atoms): 489 s on 16 vCPUs (Intel Xeon).", "r²SCAN single point in our DFT code, 2 runs (141 to 156 atoms): 206 to 329 s each on 16 vCPUs (Intel Xeon)."]}